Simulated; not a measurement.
{"formula": "CdS", "space_group": "F-43m", "property": "core-level binding energy in X-ray photoemission", "of": {"line": "Cd 3d5/2"}, "method": {"name": "HSE06 without the valence electrons' spin–orbit coupling, with a core electron taken out of one atom in a supercell of 32 atoms, and the valence electrons relaxed (ΔSCF)", "program": "dft", "known_error": "In our tests without moments, this calculation in HSE06 put 15 measured lines of elements past Ti too low by 0.4 to 2.8 eV, so only differences between one element's crystals should be set against measurements."}, "notes": ["The hole leaves the supercell charged. The DFT code adds 0.41 eV for its periodic images, with the electrons' permittivity of 5.5 that it gives in r²SCAN.", "Counted from the valence band's top, an energy tells as much of that top as of the atom's charge, and a spectrum that is counted from the Fermi level would lie higher.", "The energies are the calculation's own, with no measured line to set their scale. In the supercell, the DFT code's search for a lower state of the electrons was off. Satellites, vibrations and surfaces are left out.", "The remaining notes are on the crystal's structure and ground state.", "The gap in r²SCAN is typically 20 to 30% too narrow, by our tests."], "values": {"binding_energy_from_the_valence_band_top_eV": 401.42, "counted_from": "the valence band's top"}, "structure": {"cell": {"a": 5.878}, "sites": [["Cd", "4a", 0, 0, 0], ["S", "4c", 0.25, 0.25, 0.25]], "relaxed_in": "r²SCAN", "starting_structure": "a measured one from the Crystallography Open Database"}, "ground_state": {"method": "r²SCAN", "program": "dft", "energy_above_hull_meV_per_atom": 0, "magnetic_order": "none"}, "notes_on_the_results": {"notes": ["The same calculation in plain r²SCAN gives 404.06 eV. Part of that difference is the core's own, and alike in all of the element's crystals."]}, "run_times": {"this_property": ["HSE06 single point (2 atoms, 128 k-points): 5 s on 16 vCPUs (AMD EPYC).", "r²SCAN DFPT permittivity and Born charges with their ground state (2 atoms, 7×7×7 k-mesh, 9×9×9 k-mesh for the density and further k-points of its own for the field's response): 9 s on 4 vCPUs (AMD EPYC).", "pydefect, image-charge correction: 1 s on 4 vCPUs (AMD EPYC).", "HSE06 ΔSCF core-level binding energy from a ground state and a spin-polarised core-hole run (32 atoms, 2×2×2 k-mesh): 5.4 min on 16 vCPUs (AMD EPYC).", "r²SCAN single point (2 atoms, 128 k-points): 3 s on 4 vCPUs (AMD EPYC).", "r²SCAN ΔSCF core-level binding energy from a ground state and a spin-polarised core-hole run (32 atoms, 2×2×2 k-mesh): 23 s on 16 vCPUs (AMD EPYC).", "Together these used 94 vCPU-minutes."]}}